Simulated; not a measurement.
{"material": "amorphous Hf₂Si₂O₅N₂", "defect": "H in place of O", "method": "These results are calculated by density functional theory, in the hybrid HSE06 unless a key names another functional. The film is modelled by 6 periodic cells, with no surface, which were chosen from 12 for a low energy, a wide gap and few dangling bonds. First the learned potential PET-MAD-S 1.6 quenched them from the melt at about 70 K/ps, with springs to keep hot anions from pairing. r²SCAN then aged each by keeping whichever of over 100 local disturbances lowered it, and r²SCAN+rVV10 relaxed it to zero stress. Plain r²SCAN then relaxed its atoms once more. Each site is a random O atom of a cell. The film only relaxes about the defect, and isn't melted or annealed with it, so an impurity that was there during growth may be bonded otherwise. Our plane-wave PAW DFT code relaxed each charge at fixed volume and spin, first in r²SCAN (500 eV) from distorted starts and from the neighbouring charges' structures, and then in HSE06 (450 eV) from the best of those, at Γ. Spin–orbit coupling and zero-point motion are left out. Charged cells have Kumagai and Oba's correction, and vertical levels that of Gake et al., both in our own code, with the film's dielectric constants from perturbation theory in r²SCAN, at Γ in one to three of its cells.", "known_error": "In our tests, mostly on vacancies, H and main-group guests in oxides and nitrides, a site's thermodynamic level in HSE06 moved by 0.05 eV in VASP at the same structures (root mean square), by 0.2 in a cell four times as large, and by 0.2 with 60% more starts, which moved a mean of six sites by 0.1. Most hardly moved, and a few by 1 eV or more. Those starts moved HSE06's vertical levels by 0.4 eV, and formation energies in both HSE06 and r²SCAN by 0.2, apart from two sites in Si₃N₄. Where we compared them, HSE06's gaps of such cells lay from about 1.5 eV under measured ones (SiO₂ and AlN) to about 1 over (Nb₂O₅), so whether a level near an edge is in a real film's gap isn't settled.", "check_against_measurements": "We found no measured level of an identified defect in an amorphous nitride. In HSE06, eleven vertical levels in amorphous oxides were 0.9 eV from measured absorption, photoemission and detrapping energies (root mean square), which misses our bar of 0.6, though an absorption also has the attraction that these leave out. The error in a change was 1.2 eV, against 2.1 for predicting none. HSE06's thermodynamic levels in two silicate glasses failed against redox potentials in melts: under 80% of pairs were in order, and changes were worse than predicting none. A melt compensates each charge and these cells don't, and the errors follow the defect's charge, by about 1 eV for each unit.", "definitions": "A level is the Fermi level at which two relaxed charges are equal in energy, whatever barrier lies between them. A vertical level keeps the atoms of its first charge, and has no attraction between electron and hole. Each method's edges are its own highest filled and lowest empty levels of the same cell with nothing added. They can be tail states, and they and the film's own traps can lie on the miscoordinated atoms that a fast quench leaves. U is the level at which a charge gains an electron less that at which it loses one. It is given only at sites where every carrier is on or beside the defect, so its mean needn't be the difference of the mean levels. A carrier counts as spread if under about half of it lies in a sphere of 15 atoms' volume. So small a cell can't hold a shallow, hydrogen-like state. A state with no unpaired electron is spin-restricted. Each method has its own state of each charge, which is the lowest that it found, except that one with a spread carrier has to be 0.7 eV lower to count, and one with a carrier trapped elsewhere 0.5 eV. Charges that weren't tried can be lower, as the film itself can trap further carriers. A bond is any contact within 0.45 Å of the covalent radii's sum that no third atom bridges at over 80°. Formation energies have the Fermi level at the method's own valence edge, and exchange atoms with H₂ molecules and O₂ molecules. They leave out what the glass itself gained, where undoing the defect shows a gain. An atom's spin or share is that in its Voronoi cell.", "charges_tried": ["+1", "0", "−1"], "site": "3 of 6", "place_angstrom": [4.85, 5.0, 0.46], "bonds_of_the_O_that_was_there_in_r2scan": "Si at 1.59, Hf at 2.09, Hf at 2.27 Å", "the_host_cells_atoms_by_number_of_bonds_in_r2scan": {"Hf": {"5": 3, "6": 10, "7": 6, "8": 1}, "N": {"3": 8, "4": 12}, "O": {"2": 19, "3": 29, "4": 2}, "Si": {"4": 20}}, "structure_before_relaxing_made_from_the_r2scan_host": {"lattice_angstrom": [[11.173, -0.176, -0.069], [-0.179, 10.905, -0.076], [-0.07, -0.076, 11.481]], "positions_angstrom": {"Hf1": [9.82, 8.28, 0.69], "Hf2": [6.39, 10.63, 3.7], "Hf3": [3.21, 0.43, 2.74], "Hf4": [1.34, 8.07, 3.59], "Hf5": [1.79, 8.19, 10.33], "Hf6": [5.56, 7.29, 6.98], "Hf7": [5.02, 3.92, 2.46], "Hf8": [0.6, 6.17, 7.95], "Hf9": [10.5, 5.46, 2.31], "Hf10": [8.42, 5.91, 7.16], "Hf11": [3.77, 10.14, 5.66], "Hf12": [1.84, 3.45, 2.27], "Hf13": [9.34, 8.34, 8.86], "Hf14": [0.58, 10.73, 4.97], "Hf15": [7.4, 6.37, 3.82], "Hf16": [4.96, 10.08, 8.61], "Hf17": [9.96, 3.58, 8.81], "Hf18": [3.8, 6.68, 1.12], "Hf19": [6.39, 7.44, 10.22], "Hf20": [0.14, 4.32, 5.33], "N21": [3.0, 10.17, 9.88], "N22": [1.26, 10.11, 2.89], "N23": [10.41, 0.23, 6.31], "N24": [4.33, 10.01, 3.67], "N25": [6.77, 5.69, 5.77], "N26": [5.77, 7.52, 0.62], "N27": [3.21, 7.57, 2.92], "N28": [-0.15, 3.75, 3.24], "N29": [8.05, 8.77, 10.76], "N30": [10.16, 4.67, 6.95], "N31": [0.41, 4.94, 9.56], "N32": [5.6, 9.84, 10.6], "N33": [5.9, 3.23, 7.0], "N34": [0.13, 6.4, 4.53], "N35": [2.65, 0.86, 4.87], "N36": [6.21, 8.26, 3.45], "N37": [6.58, 3.26, 1.05], "N38": [10.32, 7.41, 7.2], "N39": [2.17, 6.42, 11.23], "N40": [5.38, 3.5, 9.83], "O41": [4.33, 7.89, 5.35], "O42": [5.39, 3.59, 4.41], "O43": [5.8, 5.7, 2.91], "O44": [6.05, 0.85, 8.27], "O45": [3.55, 0.02, 7.58], "O46": [10.53, 1.79, 8.65], "O47": [4.35, 5.33, 6.32], "O48": [3.27, 4.53, 8.61], "O49": [7.12, 5.39, 10.91], "O50": [9.33, 2.32, 4.76], "O51": [8.28, 7.71, 2.04], "O52": [7.72, 0.86, 0.13], "O53": [3.26, 2.95, 6.56], "O54": [5.73, 0.74, 5.55], "O55": [3.17, 4.92, 2.18], "O56": [9.19, 3.77, 10.67], "O57": [1.89, 7.54, 8.53], "O58": [3.61, 2.39, 2.49], "O59": [2.57, 3.73, 10.94], "O60": [8.31, -0.14, 4.65], "O61": [9.6, 10.22, 8.66], "O62": [3.36, 8.66, 0.29], "O63": [2.17, 3.65, 4.31], "O64": [8.97, 2.17, 2.0], "O65": [6.62, 1.28, 2.65], "O66": [8.96, 6.23, 9.4], "O67": [0.69, 4.64, 0.92], "O68": [8.75, 5.17, 3.04], "O69": [10.76, 0.79, 3.36], "O70": [9.62, 6.13, 0.47], "O71": [10.89, 8.16, 10.39], "O72": [1.35, 1.44, 1.63], "O73": [0.79, 2.49, 5.97], "O74": [1.96, 9.22, 5.37], "O75": [1.73, 5.15, 6.59], "O76": [4.94, 7.91, 8.85], "O77": [6.12, 5.7, 8.39], "O78": [7.99, 1.48, 6.75], "O79": [5.44, 9.36, 6.83], "O80": [8.77, 7.02, 5.28], "O81": [7.54, 7.78, 7.85], "O82": [10.33, 10.18, 1.06], "O83": [6.92, 9.84, 1.54], "O84": [10.72, 8.76, 4.64], "O85": [3.07, 1.92, 9.27], "O86": [7.95, 4.03, 8.35], "O87": [1.12, 0.15, 8.35], "O88": [0.06, 7.61, 2.02], "O89": [4.17, 0.23, 1.01], "Si90": [2.61, 0.43, 8.86], "Si91": [5.66, 4.38, 5.75], "Si92": [6.31, 4.06, 8.46], "Si93": [2.3, 2.42, 5.38], "Si94": [6.02, 4.16, 11.29], "Si95": [10.72, 0.36, 7.96], "Si96": [0.38, 0.22, 2.14], "Si97": [9.03, 0.92, 5.64], "Si98": [1.39, 4.95, 10.96], "Si99": [10.34, 7.39, 5.42], "Si100": [8.78, 5.3, 10.76], "Si101": [3.14, 4.48, 7.02], "Si102": [9.96, 2.28, 3.25], "Si103": [7.15, 10.2, -0.09], "Si104": [4.07, 10.05, -0.21], "Si105": [6.72, 8.21, 1.81], "Si106": [4.5, 8.25, 3.76], "Si107": [7.47, 1.9, 1.4], "Si108": [3.61, 3.38, 9.73], "Si109": [6.37, 1.56, 6.84], "H110": [4.85, 5.0, 0.46]}}, "gap_in_hse06_ev": 4.3, "gap_in_r2scan_ev": 3.34, "levels": [{"charges": "+1/0", "above_valence_edge_in_hse06_ev": 3.97, "below_conduction_edge_in_hse06_ev": 0.34, "above_valence_edge_in_r2scan_ev": 3.26}, {"charges": "0/−1", "above_valence_edge_in_hse06_ev": 2.49, "below_conduction_edge_in_hse06_ev": 1.81, "above_valence_edge_in_r2scan_ev": 1.94}, {"charges": "+1/−1", "above_valence_edge_in_hse06_ev": 3.23, "below_conduction_edge_in_hse06_ev": 1.07, "above_valence_edge_in_r2scan_ev": 2.6}], "vertical_levels": [{"from_charge": "0", "to_charge": "+1", "above_valence_edge_in_hse06_ev": 1.34, "below_conduction_edge_in_hse06_ev": 2.97}, {"from_charge": "0", "to_charge": "−1", "above_valence_edge_in_hse06_ev": 4.0, "below_conduction_edge_in_hse06_ev": 0.3}, {"from_charge": "−1", "to_charge": "0", "above_valence_edge_in_hse06_ev": 1.16, "below_conduction_edge_in_hse06_ev": 3.15}], "u_by_charge_in_hse06_ev": {"0": -1.47}, "states_in_hse06": [{"charge": "+1", "unpaired_electrons": 0, "lowest_of_the_charges_tried_at_fermi_levels": "below 3.23 eV", "formation_energy_in_hse06_ev": 1.55, "formation_energy_in_r2scan_ev": 2.34, "correction_included_in_hse06_ev": 0.09, "bonds_of_the_added_H": "Si at 1.48, Hf at 2.23, Hf at 2.50 Å", "unpaired_electrons_tried_in_either_method": [0], "starts": {"HSE06": 1, "r²SCAN": 9}, "largest_force_ev_per_angstrom": 0.035, "relaxed_positions_of_atoms_that_moved_over_0.15_angstrom": {"Hf7": [5.11, 3.8, 2.56], "O55": [3.38, 4.82, 1.98], "H110": [4.97, 5.0, 0.37]}}, {"charge": "0", "unpaired_electrons": 1, "carriers": "on or beside the defect", "formation_energy_in_hse06_ev": 5.51, "formation_energy_in_r2scan_ev": 5.61, "bonds_of_the_added_H": "Si at 1.86, Hf at 2.12, Hf at 2.21 Å", "atoms_with_most_spin": [{"atom": "Si94", "spin": 0.37, "from_the_added_atom_angstrom": 1.9, "bonds": "N at 1.69, O at 1.70, N at 1.75, H at 1.86 Å"}, {"atom": "H110", "spin": 0.17}], "other_minima": [{"uncorrected_energy_over_this_in_hse06_ev": -0.33, "unpaired_electrons": 1, "carriers": "some trapped elsewhere in the film"}], "unpaired_electrons_tried_in_either_method": [1], "starts": {"HSE06": 2, "r²SCAN": 14}, "largest_force_ev_per_angstrom": 0.039, "relaxed_positions_of_atoms_that_moved_over_0.15_angstrom": {"Hf7": [5.13, 3.79, 2.54], "Hf19": [6.2, 7.38, 10.29], "O55": [3.4, 4.8, 1.95], "Si94": [5.88, 4.36, 11.34], "H110": [4.94, 5.9, -0.67]}}, {"charge": "−1", "unpaired_electrons": 0, "carriers": "on or beside the defect", "lowest_of_the_charges_tried_at_fermi_levels": "above 3.23 eV", "formation_energy_in_hse06_ev": 8.0, "formation_energy_in_r2scan_ev": 7.54, "correction_included_in_hse06_ev": 0.2, "bonds_of_the_added_H": "Hf at 1.92, Hf at 2.06 Å", "other_minima": [{"uncorrected_energy_over_this_in_hse06_ev": 0.41, "unpaired_electrons": 0}, {"uncorrected_energy_over_this_in_hse06_ev": 0.91, "unpaired_electrons": 2, "carriers": "some trapped elsewhere in the film"}], "unpaired_electrons_tried_in_either_method": [0, 2], "starts": {"HSE06": 3, "r²SCAN": 25}, "largest_force_ev_per_angstrom": 0.015, "relaxed_positions_of_atoms_that_moved_over_0.15_angstrom": {"Hf18": [3.92, 6.56, 1.01], "Hf19": [6.14, 7.4, 10.28], "N26": [5.8, 7.55, 0.78], "N40": [5.31, 3.62, 9.92], "O55": [3.29, 4.84, 2.05], "Si94": [5.79, 4.38, 11.46], "H110": [4.65, 6.4, -0.91]}}]}